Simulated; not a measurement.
{"formula": "BiBrCl4", "space_group": "C2/c", "property": "electric field gradients and quadrupole couplings", "method": {"name": "r²SCAN+rVV10", "program": "dft", "known_error": "In our tests on 74 crystals, 83 quadrupole couplings of various elements lay typically 10% from the measured ones, and within 25% four times in five, though small ones can be far off."}, "notes": ["The gradients are for atoms at rest. Vzz is the tensor's principal value of largest size. A coupling is the size of eQVzz/h, for the isotope's tabulated quadrupole moment Q (Stone, IAEA, INDC(NDS)-0833, 2021, and for Bi arXiv:2503.19488). A site's number counts its element's sites in the structure's order. The gradients are calculated with harder PAW data than usual, which can change the gradients at elements other than Bi by about a tenth.", "Spin–orbit coupling is left out, which can move the gradients at and beside Bi. In our tests it moved some heavy elements' by next to nothing, and Bi's in Bi₂Se₃ by over half.", "The remaining notes are on the crystal's structure and ground state.", "The gap of a halide in r²SCAN+rVV10 is typically 25 to 35% too narrow, by our tests.", "With spin–orbit coupling a gap in r²SCAN+rVV10 is usually too narrow, so it needn't be nearer the real one than the gap without."], "caution": "The crystal's structure or ground state is in some doubt; see the notes after the results.", "structure": {"cell": {"a": 5.958, "b": 19.377, "c": 6.662, "beta": 92.75}, "sites": [["Bi", "4e", 0, 0.0615, 0.25], ["Br", "4e", 0, 0.6639, 0.25], ["Cl", "8f", 0.2564, 0.036, 0.5958], ["Cl", "8f", 0.1887, 0.1616, 0.0045]], "relaxed_in": "r²SCAN+rVV10", "starting_structure": "a calculated one from the Alexandria database"}, "values": {"sites": {"Bi": {"Vzz_1e21_V_per_m2": 12.3, "asymmetry": 0.07, "Vzz_axis": "at 60° to its shortest bond (to Cl)", "isotope": "209Bi", "quadrupole_coupling_size_MHz": 125, "highest_NQR_line_MHz": 20.9}, "Br": {"Vzz_1e21_V_per_m2": 122, "asymmetry": 0.01, "isotope": "79Br", "quadrupole_coupling_size_MHz": 910, "highest_NQR_line_MHz": 455}, "Cl1": {"Vzz_1e21_V_per_m2": -11.5, "asymmetry": 0.54, "isotope": "35Cl", "quadrupole_coupling_size_MHz": 22.6, "highest_NQR_line_MHz": 11.9}, "Cl2": {"Vzz_1e21_V_per_m2": 21.5, "asymmetry": 0.62, "isotope": "35Cl", "quadrupole_coupling_size_MHz": 42.4, "highest_NQR_line_MHz": 22.5}}}, "ground_state": {"method": "r²SCAN+rVV10", "program": "dft", "energy_above_hull_meV_per_atom": 56, "magnetic_order": "none"}, "notes_on_the_results": {"notes": ["By Löwdin's projections, Bi's p orbital along the axis of Vzz holds 0.57 electrons, and the two across it 0.62 each on average. These counts move charge from anions to cations, so they compare only between sites with like neighbours, and to about 0.03 electron. In our tests an imbalance of under 0.2 electron followed the gradient poorly.", "The remaining notes are on the crystal's structure and ground state.", "The crystal's relaxation moved far from the starting structure."]}, "run_times": {"this_property": ["r²SCAN+rVV10 single point with electric field gradients (12 atoms, 108 k-points, 800 eV cutoff): 27 s on 16 vCPUs (Intel Xeon).", "r²SCAN+rVV10 single point (12 atoms, 108 k-points): 24 s on 16 vCPUs (Intel Xeon).", "Together these used 14 vCPU-minutes."]}}